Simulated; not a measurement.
{"material": "Ba₀.₅Ca₀.₅SnO₃/Ca₀.₅Pb₀.₅SnO₃ on LaInO₃(001)", "family": "junctions of perovskite oxides", "design": {"substrate": "LaInO3", "face": "001", "first": "Ba0.5Ca0.5SnO3", "second": "Ca0.5Pb0.5SnO3"}, "junction": "Ba₀.₅Ca₀.₅SnO₃/Ca₀.₅Pb₀.₅SnO₃ on LaInO₃(001)", "structure": "perovskite", "substrate": "LaInO₃", "face": "(001)", "method": {"program": "dft", "version": "0.2.0 for most permittivities and relaxations of superlattices", "settings": "PAW at 520 eV. Each layer is relaxed in r²SCAN as a strained bulk crystal. Its band edges are those of a dielectric-dependent hybrid, which is PBE0 with its share of exact exchange set once to the inverse of the layer's electronic permittivity in r²SCAN. r²SCAN adds the shifts from a finer k-mesh and from spin–orbit coupling. The potentials at the atoms of an r²SCAN superlattice line up the two layers, whose middles are held while the interfaces relax, and the barriers are the mean of its two interfaces'."}, "check_against_measurements": {"summary": "The barrier for holes was compared with five measured junctions (Schafranek et al., 2011; Treske et al., 2015; Baniecki et al., 2017; Kim et al., 2019; Hoffmann et al., 2026), which are too few for a verdict. Two of the five are photoemission values that their authors think 0.3 and 0.4 eV too small, and two more junctions were left out since laboratories disagree. Its mean error was 0.58 eV in a value, more than the measured values' mean size of 0.34 eV, and 0.43 eV in a change between two junctions, which beats predicting no change (0.73 eV) only through one of the five. Two barriers calculated as 1.1 eV were measured as 0.16 and 0.30 eV, and one calculated as −0.54 eV as 0.15 eV. HSE06, which hadn't been chosen beforehand, did better on the same five, with 0.37 eV in a value and 0.16 eV in a change. The barrier for electrons did worse than predicting no change, with a mean error of 1.2 eV on six junctions, whose values were derived from valence offsets and gaps, or from tunnelling fits that their authors call underestimates (Kim et al., 2017 and 2019; Cho et al., 2021). Alloys and the gaps are unchecked.", "properties": {"barrier for holes": {"bar": "missed, with too few cases, an error in a change of 0.43 eV, against a bar of 0.35 and 0.73 for predicting no change, and an error in a value of 0.58 eV, against a bar of 0.17", "least_change_taken_as_resolved": "0.75 eV"}}, "failed": {"barrier for electrons": "an error in a change of 0.83 eV, against a bar of 0.13 and 0.27 for predicting no change"}}, "warnings": "An alloy is one small ordered cell, the interfaces are undoped, and the atoms don't vibrate. Whether a layer could be grown, or would relax its strain, separate or take another structure, is untested. Each bulk layer keeps a centre of inversion, so a ferroelectric is calculated unpolarised. The superlattice's free planes can polarise. In five junctions with a titanate, barring their moves in the plane changed the r²SCAN line-up by up to 0.05 eV. Relaxed in the DFT code's r²SCAN, eleven alloys' lattice constants lay from 0.1% below to 0.8% above the interpolated ones, so an alloy's strains can be out by that much. Two B cations in equal amounts are in rock-salt order, whose gap may be far from a random alloy's. The layers share an AO plane at one interface and a BO₂ plane at the other, and the barriers are the mean of the two. Those planes leave no charge even where the cations' valences differ, so any electron gas is left out.", "definitions": "The barrier for electrons is the second layer's conduction edge less the first's, and that for holes is the first's valence edge less the second's. Of the four methods, the last is the result, and the only one that the check against measurements speaks of. The substrate only sets the lattice in the plane. Strain is positive under tension, against a lattice that in an alloy is interpolated linearly between calculated ones.", "barriers_from_the_first_layer_into_the_second_eV": {"r²SCAN": {"electrons": 0.594, "holes": -0.724}, "HSE06": {"electrons": 0.632, "holes": -0.992}, "dielectric-dependent hybrid": {"electrons": 0.568, "holes": -1.136}, "that hybrid with spin–orbit coupling": {"electrons": 0.552, "holes": -1.137}}, "calculated_alignment": "staggered (type II)", "layers": [{"material": "Ba₀.₅Ca₀.₅SnO₃", "is_an_ordered_model_of_an_alloy": true, "strains_along_the_cell_vectors_in_the_plane_percent": [2.13, 2.13], "principal_strains_in_the_plane_percent": [2.13, 2.13], "strain_along_the_growth_percent": -0.97, "mean_bonds_A": {"Sn–O": 2.081}, "mean_B_O_B_angles_degrees": {"in the plane": 161.4, "across the plane": 154.6}, "electronic_permittivity_r2scan": 4.23, "share_of_exact_exchange": 0.236, "orbitals_of_the_edges_r2scan": {"valence": {"O 2p": 0.987, "Ba 5p": 0.011}, "conduction": {"O 2s": 0.222, "O 2p": 0.225, "Sn 5s": 0.46, "Ba 5s": 0.005, "Ba 6s": 0.047, "Ca 4s": 0.039}}, "gap_eV": {"r²SCAN": 2.205, "HSE06": 3.101, "dielectric-dependent hybrid": 3.688, "that hybrid with spin–orbit coupling": 3.691}, "structure_before_relaxing_A": {"symbols": ["O", "O", "O", "O", "O", "O", "O", "O", "O", "O", "O", "O", "Sn", "Sn", "Sn", "Sn", "Ba", "Ca", "Ba", "Ca"], "cell": [[5.839, 0.0, 0.0], [0.0, 5.839, 0.0], [0.0, 0.0, 7.984203]], "positions": [[1.313775, 1.605725, -0.199582], [4.233275, 1.313775, 0.199582], [1.605725, 4.525225, -0.199582], [4.525225, 4.233275, 0.199582], [0.291984, 0.0, 1.996051], [2.627516, 2.9195, 1.996051], [1.313775, 1.605725, 4.191683], [4.233275, 1.313775, 3.79252], [1.605725, 4.525225, 4.191683], [4.525225, 4.233275, 3.79252], [-0.291984, 0.0, 5.988152], [3.211484, 2.9195, 5.988152], [0.0, 0.0, 0.0], [2.9195, 2.9195, 0.0], [0.0, 0.0, 3.992101], [2.9195, 2.9195, 3.992101], [2.9195, 0.0, 1.996051], [0.0, 2.9195, 1.996051], [2.9195, 0.0, 5.988152], [0.0, 2.9195, 5.988152]]}, "structure_after_relaxing_A": {"symbols": ["O", "O", "O", "O", "O", "O", "O", "O", "O", "O", "O", "O", "Sn", "Sn", "Sn", "Sn", "Ba", "Ca", "Ba", "Ca"], "cell": [[5.839, 0.0, 0.0], [0.0, 5.839, 0.0], [0.0, 0.0, 8.0074]], "positions": [[1.266849, 1.651303, 7.642377], [4.270318, 1.353701, 0.164483], [1.568682, 4.485299, 7.842917], [4.572151, 4.187697, 0.365023], [0.284589, 0.307608, 2.00185], [2.44439, 2.821554, 2.00185], [1.266849, 1.651303, 4.368723], [4.270318, 1.353701, 3.839217], [1.568682, 4.485299, 4.168183], [4.572151, 4.187697, 3.638677], [5.554411, -0.307608, 6.00555], [3.39461, 3.017446, 6.00555], [0.0, 0.0, -0.0], [2.9195, 2.9195, -0.0], [0.0, 0.0, 4.0037], [2.9195, 2.9195, 4.0037], [2.93847, -0.076461, 2.00185], [-0.010689, 2.744561, 2.00185], [2.90053, 0.076461, 6.00555], [0.010689, 3.094439, 6.00555]]}}, {"material": "Ca₀.₅Pb₀.₅SnO₃", "is_an_ordered_model_of_an_alloy": true, "strains_along_the_cell_vectors_in_the_plane_percent": [2.87, 2.87], "principal_strains_in_the_plane_percent": [2.87, 2.87], "strain_along_the_growth_percent": -2.06, "mean_bonds_A": {"Sn–O": 2.09}, "mean_B_O_B_angles_degrees": {"in the plane": 155.1, "across the plane": 148.7}, "electronic_permittivity_r2scan": 4.8, "share_of_exact_exchange": 0.208, "orbitals_of_the_edges_r2scan": {"valence": {"O 2p": 0.739, "Sn 5p": 0.007, "Pb 6s": 0.237, "Pb 6p": 0.01}, "conduction": {"O 2s": 0.131, "O 2p": 0.305, "Sn 5s": 0.487, "Ca 4s": 0.022, "Pb 6s": 0.048}}, "gap_eV": {"r²SCAN": 2.076, "HSE06": 2.74, "dielectric-dependent hybrid": 3.119, "that hybrid with spin–orbit coupling": 3.106}, "structure_before_relaxing_A": {"symbols": ["O", "O", "O", "O", "O", "O", "O", "O", "O", "O", "O", "O", "Sn", "Sn", "Sn", "Sn", "Ca", "Pb", "Ca", "Pb"], "cell": [[5.839, 0.0, 0.0], [0.0, 5.839, 0.0], [0.0, 0.0, 7.891792]], "positions": [[1.313775, 1.605725, -0.197297], [4.233275, 1.313775, 0.197297], [1.605725, 4.525225, -0.197297], [4.525225, 4.233275, 0.197297], [0.291947, 0.0, 1.972948], [2.627553, 2.9195, 1.972948], [1.313775, 1.605725, 4.143192], [4.233275, 1.313775, 3.748599], [1.605725, 4.525225, 4.143192], [4.525225, 4.233275, 3.748599], [-0.291947, 0.0, 5.918844], [3.211447, 2.9195, 5.918844], [0.0, 0.0, 0.0], [2.9195, 2.9195, 0.0], [0.0, 0.0, 3.945896], [2.9195, 2.9195, 3.945896], [2.9195, 0.0, 1.972948], [0.0, 2.9195, 1.972948], [2.9195, 0.0, 5.918844], [0.0, 2.9195, 5.918844]]}, "structure_after_relaxing_A": {"symbols": ["O", "O", "O", "O", "O", "O", "O", "O", "O", "O", "O", "O", "Sn", "Sn", "Sn", "Sn", "Ca", "Pb", "Ca", "Pb"], "cell": [[5.839, 0.0, 0.0], [0.0, 5.839, 0.0], [0.0, 0.0, 7.861267]], "positions": [[1.325094, 1.586524, 7.494147], [4.162163, 1.255035, 0.401535], [1.676837, 4.583965, 7.459731], [4.513906, 4.252476, 0.367119], [0.584647, 0.021454, 1.965317], [2.465267, 3.165036, 1.965317], [1.325094, 1.586524, 4.297753], [4.162163, 1.255035, 3.529098], [1.676837, 4.583965, 4.332169], [4.513906, 4.252476, 3.563514], [5.254353, -0.021454, 5.89595], [3.373733, 2.673964, 5.89595], [0.0, -0.0, 0.0], [2.9195, 2.9195, 0.0], [0.0, -0.0, 3.930633], [2.9195, 2.9195, 3.930633], [2.982685, -0.235224, 1.965317], [-0.112551, 2.807464, 1.965317], [2.856315, 0.235224, 5.89595], [0.112551, 3.031536, 5.89595]]}}], "superlattice": {"thicknesses_A": {"Ba₀.₅Ca₀.₅SnO₃": 22.0, "Ca₀.₅Pb₀.₅SnO₃": 25.5}, "atoms_held": [1, 3, 6, 8, 11, 14, 17, 20, 23, 26, 29, 31, 34, 36, 39, 42, 45, 48, 51, 53, 56, 59, 63, 66, 70, 73, 76, 79, 82, 85, 89, 92, 95, 98, 102, 105, 108, 111, 115, 118], "structure_before_relaxing_A": {"symbols": ["O", "O", "O", "O", "O", "O", "O", "O", "O", "O", "O", "O", "O", "O", "O", "O", "O", "O", "O", "O", "O", "O", "O", "O", "O", "O", "O", "O", "O", "O", "O", "O", "O", "Sn", "Sn", "Sn", "Sn", "Sn", "Sn", "Sn", "Sn", "Sn", "Sn", "Sn", "Ba", "Ba", "Ba", "Ca", "Ca", "Ca", "Ba", "Ba", "Ca", "Ca", "Ca", "O", "O", "O", "O", "O", "O", "O", "O", "O", "O", "O", "O", "O", "O", "O", "O", "O", "O", "O", "O", "O", "O", "O", "O", "O", "O", "O", "O", "O", "O", "O", "O", "O", "O", "O", "O", "O", "O", "O", "Sn", "Sn", "Sn", "Sn", "Sn", "Sn", "Sn", "Sn", "Sn", "Sn", "Sn", "Sn", "Sn", "Ca", "Ca", "Ca", "Pb", "Pb", "Pb", "Ca", "Ca", "Ca", "Ca", "Pb", "Pb", "Pb"], "cell": [[5.839, 0.0, 0.0], [0.0, 5.839, 0.0], [0.0, 0.0, 47.569468]], "positions": [[1.266849, 1.651303, 47.204445], [1.266849, 1.651303, 7.642377], [1.266849, 1.651303, 15.649777], [4.270318, 1.353701, 8.171883], [4.270318, 1.353701, 16.179283], [1.568682, 4.485299, 47.404985], [1.568682, 4.485299, 7.842917], [1.568682, 4.485299, 15.850317], [4.572151, 4.187697, 8.372423], [4.572151, 4.187697, 16.379823], [0.284589, 0.307608, 2.00185], [0.284589, 0.307608, 10.00925], [0.284589, 0.307608, 18.01665], [2.44439, 2.821554, 2.00185], [2.44439, 2.821554, 10.00925], [2.44439, 2.821554, 18.01665], [1.266849, 1.651303, 4.368723], [1.266849, 1.651303, 12.376123], [1.266849, 1.651303, 20.383523], [4.270318, 1.353701, 3.839217], [4.270318, 1.353701, 11.846617], [4.270318, 1.353701, 19.854017], [1.568682, 4.485299, 4.168183], [1.568682, 4.485299, 12.175583], [1.568682, 4.485299, 20.182983], [4.572151, 4.187697, 3.638677], [4.572151, 4.187697, 11.646077], [4.572151, 4.187697, 19.653477], [5.554411, 5.531392, 6.00555], [5.554411, 5.531392, 14.01295], [3.39461, 3.017446, 6.00555], [3.39461, 3.017446, 14.01295], [3.39461, 3.017446, 22.02035], [0.0, 0.0, 0.0], [0.0, 0.0, 8.0074], [0.0, 0.0, 16.0148], [2.9195, 2.9195, 8.0074], [2.9195, 2.9195, 16.0148], [0.0, 0.0, 4.0037], [0.0, 0.0, 12.0111], [0.0, 0.0, 20.0185], [2.9195, 2.9195, 4.0037], [2.9195, 2.9195, 12.0111], [2.9195, 2.9195, 20.0185], [2.93847, 5.762539, 2.00185], [2.93847, 5.762539, 10.00925], [2.93847, 5.762539, 18.01665], [5.828311, 2.744561, 2.00185], [5.828311, 2.744561, 10.00925], [5.828311, 2.744561, 18.01665], [2.90053, 0.076461, 6.00555], [2.90053, 0.076461, 14.01295], [0.010689, 3.094439, 6.00555], [0.010689, 3.094439, 14.01295], [0.010689, 3.094439, 22.02035], [1.325094, 1.586524, 23.618547], [1.325094, 1.586524, 31.479814], [1.325094, 1.586524, 39.341081], [4.162163, 1.255035, 24.387202], [4.162163, 1.255035, 32.248469], [4.162163, 1.255035, 40.109736], [4.162163, 1.255035, 0.401535], [1.676837, 4.583965, 23.584131], [1.676837, 4.583965, 31.445398], [1.676837, 4.583965, 39.306665], [4.513906, 4.252476, 24.352786], [4.513906, 4.252476, 32.214053], [4.513906, 4.252476, 40.07532], [4.513906, 4.252476, 0.367119], [0.584647, 0.021454, 25.950984], [0.584647, 0.021454, 33.812251], [0.584647, 0.021454, 41.673518], [2.465267, 3.165036, 25.950984], [2.465267, 3.165036, 33.812251], [2.465267, 3.165036, 41.673518], [1.325094, 1.586524, 28.28342], [1.325094, 1.586524, 36.144687], [1.325094, 1.586524, 44.005954], [4.162163, 1.255035, 27.514765], [4.162163, 1.255035, 35.376032], [4.162163, 1.255035, 43.237299], [1.676837, 4.583965, 28.317836], [1.676837, 4.583965, 36.179103], [1.676837, 4.583965, 44.04037], [4.513906, 4.252476, 27.549181], [4.513906, 4.252476, 35.410448], [4.513906, 4.252476, 43.271715], [5.254353, 5.817546, 22.02035], [5.254353, 5.817546, 29.881617], [5.254353, 5.817546, 37.742884], [5.254353, 5.817546, 45.604151], [3.373733, 2.673964, 29.881617], [3.373733, 2.673964, 37.742884], [3.373733, 2.673964, 45.604151], [0.0, 0.0, 23.985667], [0.0, 0.0, 31.846934], [0.0, 0.0, 39.708201], [2.9195, 2.9195, 23.985667], [2.9195, 2.9195, 31.846934], [2.9195, 2.9195, 39.708201], [2.9195, 2.9195, 0.0], [0.0, 0.0, 27.9163], [0.0, 0.0, 35.777567], [0.0, 0.0, 43.638834], [2.9195, 2.9195, 27.9163], [2.9195, 2.9195, 35.777567], [2.9195, 2.9195, 43.638834], [2.982685, 5.603776, 25.950984], [2.982685, 5.603776, 33.812251], [2.982685, 5.603776, 41.673518], [5.726449, 2.807464, 25.950984], [5.726449, 2.807464, 33.812251], [5.726449, 2.807464, 41.673518], [2.856315, 0.235224, 22.02035], [2.856315, 0.235224, 29.881617], [2.856315, 0.235224, 37.742884], [2.856315, 0.235224, 45.604151], [0.112551, 3.031536, 29.881617], [0.112551, 3.031536, 37.742884], [0.112551, 3.031536, 45.604151]]}, "structure_after_relaxing_A": {"symbols": ["O", "O", "O", "O", "O", "O", "O", "O", "O", "O", "O", "O", "O", "O", "O", "O", "O", "O", "O", "O", "O", "O", "O", "O", "O", "O", "O", "O", "O", "O", "O", "O", "O", "Sn", "Sn", "Sn", "Sn", "Sn", "Sn", "Sn", "Sn", "Sn", "Sn", "Sn", "Ba", "Ba", "Ba", "Ca", "Ca", "Ca", "Ba", "Ba", "Ca", "Ca", "Ca", "O", "O", "O", "O", "O", "O", "O", "O", "O", "O", "O", "O", "O", "O", "O", "O", "O", "O", "O", "O", "O", "O", "O", "O", "O", "O", "O", "O", "O", "O", "O", "O", "O", "O", "O", "O", "O", "O", "O", "Sn", "Sn", "Sn", "Sn", "Sn", "Sn", "Sn", "Sn", "Sn", "Sn", "Sn", "Sn", "Sn", "Ca", "Ca", "Ca", "Pb", "Pb", "Pb", "Ca", "Ca", "Ca", "Ca", "Pb", "Pb", "Pb"], "cell": [[5.839, 0.0, 0.0], [0.0, 5.839, 0.0], [0.0, 0.0, 47.569468]], "positions": [[1.441665, 1.511757, 47.219295], [1.266849, 1.651303, 7.642377], [1.265211, 1.6443, 15.678224], [4.270318, 1.353701, 8.171883], [4.278555, 1.360695, 16.223341], [1.714597, 4.56783, 47.218784], [1.568682, 4.485299, 7.842917], [1.560097, 4.469829, 15.818731], [4.572151, 4.187697, 8.372423], [4.563774, 4.18555, 16.377118], [0.342372, 0.232622, 2.010854], [0.284589, 0.307608, 10.00925], [0.330551, 0.255522, 18.035635], [2.39973, 2.898106, 1.992828], [2.44439, 2.821554, 10.00925], [2.413789, 2.894498, 18.053002], [1.267706, 1.639248, 4.349347], [1.266849, 1.651303, 12.376123], [1.33606, 1.615854, 20.445892], [4.290631, 1.376044, 3.794667], [4.270318, 1.353701, 11.846617], [4.283732, 1.337345, 19.759707], [1.546926, 4.458491, 4.231475], [1.568682, 4.485299, 12.175583], [1.712858, 4.581416, 20.41975], [4.550311, 4.195568, 3.661741], [4.572151, 4.187697, 11.646077], [4.699107, 4.113789, 19.658097], [5.54129, 5.547902, 6.007429], [5.554411, 5.531392, 14.01295], [3.398601, 2.994458, 6.004888], [3.39461, 3.017446, 14.01295], [3.521681, 2.729786, 22.008972], [0.024745, -0.01454, -0.005589], [0.0, 0.0, 8.0074], [0.003817, -0.017672, 16.027821], [2.9195, 2.9195, 8.0074], [2.910572, 2.919333, 16.029679], [0.002599, -0.019531, 4.003486], [0.0, 0.0, 12.0111], [0.018259, 0.012752, 20.058494], [2.906648, 2.923327, 4.001891], [2.9195, 2.9195, 12.0111], [2.972624, 2.928234, 20.050355], [2.949197, 5.772375, 1.973576], [2.93847, 5.762539, 10.00925], [2.949328, 5.743408, 18.060567], [5.77788, 2.683914, 2.101004], [5.828311, 2.744561, 10.00925], [5.792813, 2.69312, 17.967209], [2.903836, 0.078623, 6.002959], [2.90053, 0.076461, 14.01295], [0.016013, 3.098292, 6.012038], [0.010689, 3.094439, 14.01295], [0.07734, 3.177407, 21.907877], [1.211609, 1.679281, 23.498253], [1.325094, 1.586524, 31.479814], [1.322663, 1.586698, 39.340835], [4.064852, 1.179504, 24.295998], [4.162163, 1.255035, 32.248469], [4.158515, 1.251149, 40.112969], [4.381805, 1.427669, 0.340141], [1.658653, 4.590092, 23.516709], [1.676837, 4.583965, 31.445398], [1.679575, 4.585535, 39.31027], [4.545549, 4.204858, 24.313923], [4.513906, 4.252476, 32.214053], [4.5166, 4.246917, 40.076639], [4.640289, 4.182776, 0.41976], [0.576601, 0.025906, 25.909261], [0.584647, 0.021454, 33.812251], [0.580101, 0.024146, 41.6739], [2.45461, 3.15819, 25.911053], [2.465267, 3.165036, 33.812251], [2.459685, 3.158613, 41.674076], [1.321333, 1.586964, 28.26698], [1.325094, 1.586524, 36.144687], [1.322534, 1.580328, 44.015054], [4.144063, 1.240665, 27.495778], [4.162163, 1.255035, 35.376032], [4.14468, 1.235953, 43.267706], [1.678593, 4.5871, 28.279264], [1.676837, 4.583965, 36.179103], [1.683829, 4.593743, 44.031942], [4.517108, 4.247919, 27.519502], [4.513906, 4.252476, 35.410448], [4.512417, 4.247638, 43.263437], [5.253571, 5.595043, 21.991381], [5.26111, 5.817362, 29.868886], [5.254353, 5.817546, 37.742884], [5.262977, 5.790651, 45.610648], [3.366573, 2.680714, 29.868298], [3.373733, 2.673964, 37.742884], [3.384757, 2.709114, 45.599627], [-0.01375, 0.018713, 23.941702], [0.0, 0.0, 31.846934], [-0.001531, -0.002245, 39.708448], [2.890961, 2.926934, 23.929037], [2.9195, 2.9195, 31.846934], [2.91969, 2.917463, 39.708569], [2.987715, 2.934004, 0.016277], [-0.005294, 0.006297, 27.890348], [0.0, 0.0, 35.777567], [1e-05, -0.015985, 43.640217], [2.919699, 2.913269, 27.88984], [2.9195, 2.9195, 35.777567], [2.912377, 2.926037, 43.640687], [2.979025, 5.585471, 25.935022], [2.982685, 5.603776, 33.812251], [2.97894, 5.600205, 41.673634], [5.738365, 2.833223, 25.892751], [5.726449, 2.807464, 33.812251], [5.726805, 2.800241, 41.681337], [2.862614, 0.272073, 22.051823], [2.853766, 0.234564, 29.864539], [2.856315, 0.235224, 37.742884], [2.8582, 0.253309, 45.532843], [0.113552, 3.031138, 29.867262], [0.112551, 3.031536, 37.742884], [0.106573, 2.974056, 45.688966]]}}, "run_times": ["r²SCAN relaxation of a strained layer in the DFT code, 4 runs (20 atoms): 73 to 129 s each on 16 vCPUs (Intel Xeon).", "r²SCAN bands and permittivity of a strained layer in the DFT code, 2 runs (20 atoms): 141 to 156 s each on 16 vCPUs (Intel Xeon).", "r²SCAN, HSE06, dielectric-dependent hybrid and spin–orbit levels of a strained layer in the DFT code, 2 runs (20 atoms): 182 to 203 s each on 16 vCPUs (Intel Xeon).", "r²SCAN relaxation of the superlattice (120 atoms): 238 s on 16 vCPUs (Intel Xeon)."]}